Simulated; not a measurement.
{"formula": "MgInSn2", "space_group": "P4/mmm", "property": "Bader charges", "method": {"name": "r²SCAN, with Bader's analysis of the density", "program": "our DFT code", "known_error": "In our tests on over 100 crystals, our DFT code's and VASP's mean charges of an element differed by 0.01 e in the median, and by about 0.3 e at most, in perchlorates, where our DFT code's match a calculation with all the electrons."}, "notes": ["A Bader charge is not an oxidation state: in a salt it's usually smaller, and in an alloy it also counts how the atoms share the space.", "Our own script averages the atoms' charges, and gives any maximum of the density on a bond between two like atoms of a non-metal or metalloid to those atoms.", "Electrons between the atoms, as in an electride, count as an atom's unless the density has a maximum there.", "The values leave out spin–orbit coupling.", "The remaining notes are on the crystal's structure and ground state.", "r²SCAN puts grey tin, the reference for Sn, about 0.1 eV per atom too far below white tin, the metal (against the real difference in Mehl et al., arXiv:2010.07168). So a metal's formation energy can be about 0.1 eV too high for each Sn atom, as our fit to measured intermetallics also finds, with a wide scatter. That changes its energy above the hull only where elemental Sn is a competing phase."], "caution": "The crystal's structure or ground state is in some doubt; see the notes after the results.", "structure": {"cell": {"a": 4.764, "c": 4.422}, "sites": [["Mg", "1a", 0, 0, 0], ["In", "1c", 0.5, 0.5, 0], ["Sn", "2e", 0, 0.5, 0.5]], "relaxed_in": "r²SCAN", "starting_structure": "a calculated one from the Alexandria database"}, "values": {"mean_charges_e": {"Mg": 1.46, "In": -0.16, "Sn": -0.65}, "mean_basin_volumes_Å3": {"Mg": 8.5, "In": 26.8, "Sn": 32.5}}, "ground_state": {"method": "r²SCAN", "program": "our DFT code", "energy_above_hull_meV_per_atom": 133, "magnetic_order": "none"}, "notes_on_the_results": {"notes": ["The remaining notes are on the crystal's structure and ground state.", "Another structure of this formula, one from Alexandria in space group Cmmm, lies 15 meV per atom below the crystal."]}, "run_times": {"this_property": ["Our DFT code, r²SCAN single point with Bader charges (4 atoms, 1,960 k-points): 30 s on 4 vCPUs (Intel Xeon)."]}}